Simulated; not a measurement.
{"formula": "Y3Al5O12", "space_group": "Ia-3d", "property": "relaxed structure and ground state", "method": {"name": "PBE", "program": "dft", "in_general": "The crystal is relaxed with density functional theory in a plane-wave PAW code, using PBE, a GGA functional, with spin. DFT starts from a learned potential's guess (PET-MAD or PET-OMat) where that lies near the starting structure, and from the starting structure too where the guess goes far. A few collinear magnetic orders are tried wherever a moment survives, and the relaxation keeps the starting symmetry unless such an order lowers it. All this is at 0 K, for perfectly ordered crystals, without zero-point energy, spin–orbit coupling, a Hubbard U or long-range dispersion forces."}, "structure": {"cell": {"a": 12.109}, "sites": [["Y", "24c", 0.125, 0, 0.25], ["Al", "16a", 0, 0, 0], ["Al", "24d", 0.375, 0, 0.25], ["O", "96h", 0.0302, 0.0504, 0.6492]], "relaxed_in": "PBE", "starting_structure": "a measured one from the Crystallography Open Database", "before_relaxation": {"space_group": "Ia-3d", "cell": {"a": 12}, "sites": [["Y", "24c", 0.125, 0, 0.25], ["Al", "16a", 0, 0, 0], ["Al", "24d", 0.375, 0, 0.25], ["O", "96h", 0.0303, 0.0506, 0.6488]]}}, "values": {"volume_Å3_per_atom": 11.1, "density_g_per_cm3": 4.44, "formation_energy_eV_per_atom": -3.253, "band_gap_eV": 4.58, "least_direct_gap_eV": 4.58, "magnetic_order": "none"}, "measured": ["Measured at an unlisted temperature: a = 12.000 Å (Dobrzycki et al., Inorganic Chemistry, 2004; COD 4312143). The relaxed volume is 2.8% larger. In the measured cell, the relaxed fractional coordinates put every atom within 0.01 Å of its measured place."], "notes_on_the_results": {"notes": ["Relaxed Y₃Al₅O₁₂: space group Ia-3d, 80 atoms in the primitive cell, 11.10 Å³ per atom, 4.44 g/cm³", "Neighbours: Y has 8 O (4 at 2.32 and 4 at 2.46 Å). Al1 has 6 O at 1.94 Å [AlO₆ octahedron, angles 87 to 93°]. Al2 has 4 O at 1.78 Å [AlO₄ tetrahedron, angles 100 to 114°]. O has 2 Al at 1.78 and 1.94 Å (131° apart) and 2 Y at 2.32 and 2.46 Å. The shortest Y–Al distance is 3.03 Å, Al–Al 3.38 Å and Y–Y 3.71 Å.", "Formation energy: −3.253 eV per atom, from hcp Y (space group P6_3/mmc), fcc Al (space group Fm-3m) and O₂ molecules.", "Magnetism: no moments survive from a start with parallel spins.", "Band gap (PBE): 4.58 eV, direct, at Γ."]}, "run_times": {"this_calculation": ["The learned potential PET-MAD, first guess at the structure, which DFT may not use (80 atoms): 15 s on 4 vCPUs (AMD EPYC).", "PBE single point, 2 runs (80 atoms): 9 s (4×4×4 k-mesh) and 16 s (3×3×3 k-mesh, spin-polarised) on 16 vCPUs.", "PBE relaxation (80 atoms, 3×3×3 k-mesh, 6 steps): 9 s on 16 vCPUs (AMD EPYC).", "PBE single point with band energies, 3 runs (80 atoms, 3×3×3 k-mesh): from 7 s (bands at 2 k-points) to 17 s (bands at 8 k-points) on 16 vCPUs (AMD EPYC), summing to 34 s.", "Together these used 19 vCPU-minutes."]}}